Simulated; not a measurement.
{"what": "The passage of one Sb atom through monolayer 1T-HfS₂ with one S vacancy in the upper face.", "series": ["Metals through monolayer 1T-HfS₂ with one S vacancy in the upper face (the metal changes)", "Sb through openings in monolayer 1T-HfS₂ (the opening changes)", "Sb through sheets with one chalcogen vacancy in the upper face (the sheet changes)"], "method": "Plane-wave PAW DFT in our DFT code, with a smooth cutoff about 330 eV, Gaussian smearing of 0.01 eV, a dipole correction and a search for lower electronic states at each minimum and top. Structures, and every value that names no other method, are from r²SCAN+rVV10 on Γ alone, at its own lattice constant. The values of HSE06+rVV10, rev-vdW-DF2, RPBE are single points at those structures, and not their own minima or saddles. HSE06's rVV10 has our DFT code's own fitted damping. RPBE has no dispersion. Each value under energies includes the change that r²SCAN+rVV10 gave on a Γ-centred 3×3 k-mesh. The periodic cell is neutral, with one guest, and the sheet free-standing, with no substrate, metal film or field. Energies are static, with no zero-point or thermal terms, and with collinear spin and no spin–orbit coupling.", "search": "The learned potential PET-MAD-S 1.6 proposed the structures: it dropped the atom on up to ten spots of each face (or of one, where they're alike) and put it at 16 random places in the sheet, all within 2.7 Å of the defect's middle, and relaxed 9 ways through, of which 2 had their minima relaxed in DFT. The minima and tops given here were then relaxed in r²SCAN+rVV10, with every atom free and the cell fixed, the tops by a climbing elastic band. The atom was also dropped into the widest channel in r²SCAN+rVV10 itself. The path is the lowest over all those hops, which may be joined through copies by symmetry. Hops that looked far lower than the highest weren't climbed. No path was tried on which the atom stays behind in place of one of the sheet's, so a lower route may exist.", "lab_check": "The barriers are unchecked, as we found no measured one for a metal's passage through a known opening. Against related measurements, mostly on supported sheets or bulk crystals, r²SCAN+rVV10 missed two of our marks. Taking a top under the free atom's energy plus 0.3 eV as passable, it gave 4 of 5 reported outcomes (3 of them inferred with DFT's help), but not the only one that was blocked, Au at bilayer silica. For K on graphene it gave a binding 46% (0.46 eV) stronger, and a height just over 7% lower, than those on graphite, against marks of 25% and 7%. It met our marks on 6 bond lengths in graphene's holes (1.2% off on average; 4 are EXAFS fits of N-doped carbon powders) and on adatoms' sites and magnetism (5 of 6 right, but not Co's site).", "known_errors": "The search can miss a lower path or minimum. A second one, with other random starts and twice the effort, moved 5 of 58 random cases' barriers by over 0.1 eV: one down by 0.4 eV (53%), and four up by 8 to 14%. Another learned potential led DFT to a barrier over 0.1 eV lower in 2 of 27 (by 4 to 5%), and to such a deeper minimum in 1 of 28 (by 7% of its binding). Cells about twice as large moved 10 barriers by 0.05 eV on average (1.5% of their mean, but 45% of the smallest), and their binding energies by up to 7%, though the cases that depend most on the k-mesh weren't among them. In 4 cases VASP, on the same structures, differed by up to 0.02 eV in the barrier (at most 8%) and up to 0.13 eV in the binding energy (29% of that one).", "definitions": "A minimum counts if the guest has pulled none of the sheet's atoms from its place and lies within 3.5 Å of the defect's axis, or else only where no other was found. A landing is the lowest such one that an atom dropped from that side relaxed into, which can lie within the sheet, or at which the proposed paths stopped at over 1.9 Å from the middle on that side, if the way from there has the same top. A barrier is the path's top over that landing, so it leaves out the energy to get away again afterwards. The binding energy is the free atom's and the empty sheet's, less that of the deepest minimum that counts, which needn't lie on the path. A height is over the sheet's middle plane, as that lies about the atom. The solid metal is rhombohedral Sb.", "doubts": ["Some of these results are doubtful; see the notes after them."], "empty_sheet": {"cell": "Hf16S31", "unstrained_lattice_constant_A": 3.633, "faces_are_alike": false, "widest_straight_channel_radius_to_the_nuclei_A": 2.03, "cell_moment_muB": {"r²SCAN+rVV10": 0.0, "HSE06+rVV10": 0.0, "rev-vdW-DF2": 0.0, "RPBE": 0.0}, "highest_filled_and_lowest_empty_level_from_the_upper_vacuum_eV": {"r²SCAN+rVV10": [-5.13, -4.97], "HSE06+rVV10": [-5.17, -4.81]}, "about": "This is the lowest form that was found from starts near the plain cut. One whose atoms have hopped to other sites could be lower.", "largest_move_as_the_opening_relaxed_A": 0.41}, "free_atom_moment_muB": {"r²SCAN+rVV10": 3.0, "HSE06+rVV10": 3.0, "rev-vdW-DF2": 3.0, "RPBE": 3.0}, "energies": {"barrier_from_above_eV": {"r²SCAN+rVV10": 4.75, "HSE06+rVV10": 4.75, "rev-vdW-DF2": 4.09, "RPBE": 4.15}, "barrier_from_below_eV": {"r²SCAN+rVV10": 1.94, "HSE06+rVV10": 1.77, "rev-vdW-DF2": 1.8, "RPBE": 2.03}, "binding_energy_eV": {"r²SCAN+rVV10": 3.34, "HSE06+rVV10": 3.64, "rev-vdW-DF2": 3.11, "RPBE": 2.27}, "top_over_the_free_atom_eV": {"r²SCAN+rVV10": 1.4, "HSE06+rVV10": 1.11, "rev-vdW-DF2": 0.98, "RPBE": 1.88}, "deepest_minimum_over_the_solid_metal_eV": {"r²SCAN+rVV10": -0.55}, "top_over_the_solid_metal_eV": {"r²SCAN+rVV10": 4.19}, "deepest_minimum_over_an_adatom_on_the_perfect_sheet_eV": {"r²SCAN+rVV10": -2.87, "HSE06+rVV10": -3.05, "rev-vdW-DF2": -2.31, "RPBE": -2.19}, "top_over_an_adatom_on_the_perfect_sheet_eV": {"r²SCAN+rVV10": 1.87, "HSE06+rVV10": 1.7, "rev-vdW-DF2": 1.78, "RPBE": 1.96}}, "agreement": {"barrier_from_above": "The 4 functionals span 0.66 eV (14% of r²SCAN+rVV10's value), and agree on the sign.", "binding_energy": "The 4 functionals span 1.37 eV (41% of r²SCAN+rVV10's value), and agree on the sign.", "top_over_the_free_atom": "The 4 functionals span 0.90 eV (64% of r²SCAN+rVV10's value), and agree on the sign."}, "rates": {"about": "log₁₀ of the passages a second of an atom at the upper landing, by Arrhenius's law with an assumed, and not calculated, attempt frequency of 10¹³ per second. It leaves out getting away on the far side, and the atom's leaving by easier ways.", "at_100_C": {"r²SCAN+rVV10": -51.2, "HSE06+rVV10": -51.2, "rev-vdW-DF2": -42.2, "RPBE": -43.1, "spread_in_decades": 8.9}, "at_400_C": {"r²SCAN+rVV10": -22.6, "HSE06+rVV10": -22.6, "rev-vdW-DF2": -17.6, "RPBE": -18.1, "spread_in_decades": 4.9}}, "landing_from_above": {"height_A": 2.06, "nearest_neighbours_A": {"Hf": [2.94, 2.95, 3.01]}, "guest_hirshfeld_moment_muB": 0.51, "guest_bader_charge_e": -0.67, "largest_move_of_a_sheet_atom_A": 0.39, "cell_moment_muB": {"r²SCAN+rVV10": 1.0, "HSE06+rVV10": 1.0, "rev-vdW-DF2": 1.0, "RPBE": 1.0}, "highest_filled_and_lowest_empty_level_from_the_upper_vacuum_eV": {"r²SCAN+rVV10": [-5.79, -5.36], "HSE06+rVV10": [-6.03, -5.23]}}, "landing_from_below": {"height_A": -3.24, "nearest_neighbours_A": {"S": [2.44], "Hf": [3.03]}, "guest_hirshfeld_moment_muB": 0.83, "guest_bader_charge_e": 0.3, "largest_move_of_a_sheet_atom_A": 0.38, "cell_moment_muB": {"r²SCAN+rVV10": 1.0, "HSE06+rVV10": 1.0, "rev-vdW-DF2": 1.0, "RPBE": 1.0}, "about_the_moments": "On the finer k-mesh r²SCAN+rVV10 gives the cell 0.78 μB, so these moments, and the splitting of any levels, come partly from the coarser one.", "highest_filled_and_lowest_empty_level_from_the_upper_vacuum_eV": {"r²SCAN+rVV10": [-5.11, -4.97], "HSE06+rVV10": [-5.14, -4.82]}}, "top_of_the_path": {"height_A": -0.67, "nearest_neighbours_A": {"S": [2.54, 2.54], "Hf": [2.71, 2.94, 2.94]}, "guest_hirshfeld_moment_muB": 0.0, "guest_bader_charge_e": -0.15, "sheet_bonds_opened": ["Hf–S from 2.51 to 4.16 Å", "Hf–S from 2.51 to 4.16 Å"], "largest_move_of_a_sheet_atom_A": 1.41, "cell_moment_muB": {"r²SCAN+rVV10": 1.0, "HSE06+rVV10": 1.0, "rev-vdW-DF2": 1.0, "RPBE": 1.0}, "about_the_moments": "On the finer k-mesh r²SCAN+rVV10 gives the cell 0.77 μB, so these moments, and the splitting of any levels, come partly from the coarser one.", "highest_filled_and_lowest_empty_level_from_the_upper_vacuum_eV": {"r²SCAN+rVV10": [-5.13, -4.96], "HSE06+rVV10": [-5.18, -4.81]}, "energy_of_bending_the_sheet_alone_eV": 4.61}, "path": {"about": "From above to below, in r²SCAN+rVV10, without the finer mesh. Energies count from the landing from above, and the images' include the smearing's entropy.", "steps": [{"minimum_eV": 0.0, "height_A": 2.06, "nearest_neighbours_A": {"Hf": [2.94, 2.95, 3.01]}}, {"hop": "climbed", "top_eV": 3.99, "images_height_A": [2.06, 1.75, 1.0, 0.04, -0.67, -1.65, -2.47, -3.19, -3.24], "images_eV": [0.0, 1.06, 2.79, 2.99, 3.99, 3.44, 2.48, 2.25, 2.16], "images_cell_moment_muB": [1.0, 1.0, 1.0, 1.0, 1.0, 1.0, 1.0, 1.0, 1.0]}, {"minimum_eV": 2.16, "height_A": -3.24, "nearest_neighbours_A": {"S": [2.44], "Hf": [3.03]}}], "crosses_this_far_from_the_axis_A": 1.0, "higher_paths_tops_eV": [4.24]}, "structures": {"about": "Cartesian positions in Å, from r²SCAN+rVV10, of the guest and of 24 of the sheet's atoms about its way.", "cell": [[14.533, 0.0, 0.0], [-7.267, 12.586, 0.0], [0.0, 0.0, 17.0]], "empty": ["Hf -2.09 1.21 -0.27", "S -1.76 -1.01 -1.39", "S -1.82 3.06 1.38", "S -3.79 2.19 -1.58", "Hf 0.00 -2.41 -0.27", "S 1.74 -3.10 1.38", "S 0.00 -4.37 -1.58", "Hf 2.09 1.21 -0.27", "S 3.56 0.04 1.38", "S 1.76 -1.01 -1.39", "Hf 0.00 4.20 0.01", "S 1.82 3.06 1.38", "S 0.00 2.03 -1.39", "S -1.83 5.25 -1.41", "Hf 3.64 -2.10 0.01", "S 3.63 -4.21 -1.41", "Hf 5.52 1.04 0.06", "S 5.46 -1.04 -1.41", "Hf 3.67 4.26 0.06", "S 3.79 2.19 -1.58", "S 1.83 5.25 -1.41", "S -3.56 0.04 1.38", "Hf -3.64 -2.10 0.01", "S -1.74 -3.10 1.38"], "landing_from_above": ["Sb 0.01 0.08 2.04", "Hf -1.84 1.04 -0.04", "S -1.81 -1.05 -1.44", "S -1.80 3.13 1.44", "S -3.66 2.13 -1.43", "Hf -0.01 -2.10 -0.03", "S 1.81 -3.11 1.44", "S 0.00 -4.20 -1.40", "Hf 1.85 1.05 -0.04", "S 3.67 -0.01 1.42", "S 1.81 -1.05 -1.44", "Hf 0.00 4.20 -0.01", "S 1.81 3.14 1.43", "S 0.00 2.07 -1.43", "S -1.83 5.23 -1.43", "Hf 3.65 -2.09 0.00", "S 3.62 -4.21 -1.42", "Hf 5.46 1.04 -0.01", "S 5.45 -1.05 -1.46", "Hf 3.64 4.19 0.02", "S 3.66 2.13 -1.44", "S 1.83 5.24 -1.44", "S -3.67 -0.02 1.41", "Hf -3.65 -2.10 0.00", "S -1.82 -3.12 1.44"], "landing_from_below": ["Sb 1.07 1.52 -3.48", "Hf -2.17 1.15 -0.16", "S -1.75 -1.00 -1.34", "S -1.74 3.04 1.37", "S -3.80 2.17 -1.51", "Hf 0.02 -2.43 -0.23", "S 1.76 -3.09 1.41", "S 0.01 -4.40 -1.52", "Hf 2.09 1.22 -0.64", "S 3.46 0.10 1.20", "S 1.75 -1.15 -1.50", "Hf 0.02 4.31 0.03", "S 1.81 2.95 1.18", "S -0.19 2.12 -1.48", "S -1.84 5.26 -1.38", "Hf 3.63 -2.08 -0.02", "S 3.62 -4.24 -1.41", "Hf 5.49 1.05 0.04", "S 5.48 -1.05 -1.44", "Hf 3.68 4.24 0.03", "S 3.98 2.28 -1.67", "S 1.83 5.26 -1.44", "S -3.61 0.01 1.47", "Hf -3.64 -2.12 0.05", "S -1.73 -3.10 1.41"], "top_of_the_path": ["Sb 0.81 0.47 -0.70", "Hf -2.06 1.09 -0.53", "S -2.01 -1.16 -1.80", "S -1.84 2.94 1.28", "S -3.86 2.21 -1.65", "Hf -0.08 -2.33 -0.53", "S 1.63 -3.06 1.28", "S -0.01 -4.45 -1.65", "Hf 2.64 1.53 0.99", "S 3.97 -0.25 1.78", "S 1.99 -1.51 -1.78", "Hf -0.11 4.23 0.01", "S 1.77 3.56 1.78", "S -0.32 2.48 -1.78", "S -1.89 5.29 -1.42", "Hf 3.61 -2.21 0.01", "S 3.63 -4.29 -1.42", "Hf 5.66 1.00 0.11", "S 5.43 -1.01 -1.36", "Hf 3.69 4.41 0.11", "S 3.69 2.13 -1.09", "S 1.84 5.21 -1.36", "S -3.48 0.00 1.21", "Hf -3.68 -2.13 -0.20", "S -1.74 -3.01 1.21"]}, "notes_on_the_results": {"doubts": ["The finer k-mesh moved r²SCAN+rVV10's binding energy from 2.80 to 3.34 eV, so it probably depends on the cell's size too.", "The finer k-mesh moved r²SCAN+rVV10's barrier from 3.99 to 4.75 eV, so it probably depends on the cell's size too."]}, "run_times": ["relaxation with r²SCAN+rVV10 in our DFT code (3 atoms): 8 s on 8 vCPUs (AMD EPYC).", "starting structures, relaxed by the learned potential PET-MAD-S 1.6 (47 atoms): 39 s on 4 vCPUs (AMD EPYC).", "r²SCAN+rVV10 relaxations in our DFT code, with searches for lower electronic states, 21 runs (47 to 48 atoms): 51 to 352 s each on 16 vCPUs (AMD EPYC, Intel Xeon).", "a search for resting places and paths, by the learned potential PET-MAD-S 1.6 (48 atoms): 581 s on 8 vCPUs (AMD EPYC).", "r²SCAN+rVV10 climbing elastic band in our DFT code, with a search for lower electronic states at its top, 2 runs (48 atoms): 809 to 1,301 s each on 16 vCPUs (AMD EPYC).", "single points in our DFT code, with searches for lower electronic states, by r²SCAN+rVV10, rev-vdW-DF2, RPBE, 5 runs (1 to 48 atoms): 32 to 1,560 s each on 16 vCPUs (AMD EPYC, Intel Xeon).", "HSE06+rVV10 single point in our DFT code, started from r²SCAN+rVV10's, with searches for lower electronic states, 3 runs (48 atoms): 20 to 78 s each on one H100.", "single points in our DFT code, with searches for lower electronic states, by r²SCAN+rVV10 (47 atoms): 227 s on 16 vCPUs (Intel Xeon).", "HSE06+rVV10 single point in our DFT code, started from r²SCAN+rVV10's, with searches for lower electronic states, 2 runs (1 to 47 atoms): 19 to 26 s each on one H200.", "r²SCAN+rVV10 relaxation of the solid metal in our DFT code (2 atoms): 20 s on 8 vCPUs (AMD EPYC)."]}